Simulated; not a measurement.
{"material": "amorphous SiO₂/largely crystalline HfO₂ with an oxide layer of 50% Ga and 50% V", "family": "dipole layers between amorphous silica and largely crystalline hafnia", "design": {"dopant": "V", "codopant": "Ga", "share": 50}, "added_cations_1e14_per_cm2": {"Ga": 3.63, "V": 3.63}, "method": "Learned potentials made this structure. NEP89 quenched the two films, and PET-MAD relaxed them, and then, with every mass set to 25 u, melted the middle of the stack at 5000 K, held it at 3200 K for 4.5 ps, cooled it to 1400 K in 9 ps and then to 100 K, and relaxed it. r²SCAN at 500 eV (PAW, Γ point, dipole correction) then relaxed it for up to 12 steps, towards 0.12 eV/Å. Atoms tagged 0 stayed where the potentials put them, and those tagged 2 moved as one body. The undoped stacks' and crystalline oxides' values were calculated beforehand in the DFT code, with the same PAW files. A threshold shift is the vacuum step of a blank, which is the same stack with a layer of HfO₂, less this stack's.", "check_against_measurements": "This method missed its check: for six elements, differences between mean shifts were 0.32 V off, where 0.25 was allowed and predicting no change gives 0.44. That supports a large change's direction, and not its size. The other quantities are unchecked. No measured shift was compared for Ga. No measured shift was compared for V.", "limits": "There is no silicon channel, gate metal or fixed charge, and the layer was put at the interface by hand. The potentials have no explicit long-range electrostatics. PET-MAD's energies favour large dipoles more than r²SCAN's do, so it probably exaggerates differences between layers. The slab's free faces can set its gap. The melt's height is fixed by an assumed volume for each oxide, which the added thickness mostly repeats.", "note": "This is one small glass. Its step scatters from glass to glass by 0.6 to 1.2 V, depending on the layer, so only the mean of many is a prediction. A state's shares are as the DFT code divides it among the atoms, and another division would give other shares.", "zero_of_the_shifts": "The blank only adds HfO₂ to HfO₂, which should shift nothing, yet its vacuum step lies 0.26 ± 0.05 V from that of the stack with no layer, for an unknown cause. So the zero of these shifts is unsure by about that much, and those from the blank were mostly more negative than the measured ones. This layer's mean shift is negative from the blank and positive from the stack with no layer, so the calculation doesn't show which way it moves a threshold.", "threshold_shift_of_all_cells_V": {"mean": -0.063, "standard_error": 0.073, "cells": 124, "mean_from_the_stack_with_no_layer": 0.216}, "r2SCAN": {"vacuum_step_hafnia_less_silica_eV": -1.739, "slab_gap_eV": 2.086, "highest_filled_state_shares": {"O": 0.95, "Si": 0.0, "Hf": 0.05, "V": 0.0, "Ga": 0.0}, "lowest_empty_state_shares": {"O": 0.24, "Si": 0.0, "Hf": 0.02, "V": 0.73, "Ga": 0.0}, "threshold_shift_V": 0.095, "largest_force_left_eV_per_angstrom": 0.08, "dopants": {"Ga": {"effective_coordination_number": 4.52, "oxygen_bond_angstrom": 1.906, "share_of_its_oxygens_on_Si": 0.06, "share_of_its_oxygens_on_Hf": 0.75}, "V": {"effective_coordination_number": 4.03, "oxygen_bond_angstrom": 1.717, "share_of_its_oxygens_on_Si": 0.06, "share_of_its_oxygens_on_Hf": 0.75}}, "Si_O_Si_bridges": 45, "oxygens_on_one_Si": 6, "O_O_bonds": 0}, "structure_from_the_learned_potentials": {"cell_angstrom": [10.5, 10.5, 29.0], "elements": "O O O O O O Si Si Si O O O Si O Si Si Si Si O O O O O Si O O O Si O O Si O O O Si O O O Si O O Si O O O O O Si Si O Si O O O O O Si O O Si O Si O Si Si Si O O Si O O O O Hf Hf O Hf Hf O O Hf O O O Hf O O O O O O O Hf O Hf O O O O O Hf Hf O O O Hf Hf Hf O Hf O Hf O O O Hf O Hf O O O O O Hf O O O O O Hf O O Hf O Hf O O O Hf O O Hf Hf O O O V O O O Ga O Ga O O O Ga O V O O O O V O O Ga V", "tags": "110011000000110100011000011101011011011011000001000010111000010101010111122221121222212121222121212221222112111121121212212111122212111111112212111111111111111111111111", "positions_angstrom": [[0.316, 10.059, 18.609], [2.996, 5.322, 10.437], [2.245, 6.961, 5.835], [9.739, 0.756, 5.048], [9.653, 1.413, 9.459], [7.49, 10.246, 9.7], [4.377, 3.445, 6.616], [8.325, 4.834, 6.396], [2.793, 5.748, 6.763], [3.972, 4.904, 5.984], [1.731, 2.239, 8.686], [9.006, 8.667, 5.376], [4.888, 10.345, 12.344], [4.332, 8.815, 12.456], [6.05, 4.673, 8.624], [8.578, 0.678, 10.481], [5.438, 9.182, 6.452], [8.047, 7.608, 6.173], [8.058, 1.578, 6.819], [1.251, 1.145, 10.966], [3.445, 7.83, 10.286], [2.16, 9.079, 7.585], [0.265, 2.458, 6.625], [9.608, 6.411, 8.407], [4.755, 3.789, 8.176], [6.909, 3.923, 9.792], [2.686, 6.827, 12.602], [0.655, 10.135, 11.124], [3.973, 8.956, 5.777], [8.735, 4.267, 11.692], [6.451, 1.424, 6.697], [7.765, 1.87, 11.221], [7.955, 4.745, 14.317], [10.213, 9.863, 7.255], [10.015, 4.841, 10.933], [0.292, 3.63, 10.22], [1.187, 9.284, 5.178], [5.428, 5.996, 9.391], [6.449, 4.175, 14.048], [9.506, 5.06, 7.509], [9.475, 6.002, 9.942], [2.261, 5.446, 11.879], [5.422, 9.258, 8.095], [1.712, 4.614, 7.235], [3.032, 2.526, 6.502], [6.487, 8.022, 6.046], [5.645, 2.652, 5.984], [3.851, 6.42, 9.576], [9.346, 2.083, 5.959], [3.34, 6.514, 8.076], [2.411, 8.58, 6.05], [6.914, 4.845, 7.243], [0.181, 4.946, 17.669], [8.411, 7.38, 7.782], [0.616, 9.415, 9.699], [9.564, 10.316, 11.509], [0.593, 2.102, 9.828], [0.404, 7.352, 8.179], [8.251, 6.157, 5.46], [1.647, 2.975, 7.257], [6.047, 0.08, 5.893], [3.005, 8.207, 11.817], [5.942, 1.275, 8.23], [7.39, 3.446, 11.277], [10.173, 9.781, 5.634], [5.916, 10.438, 9.219], [8.738, 3.546, 5.475], [5.069, 0.098, 10.652], [0.667, 8.96, 8.199], [6.334, 3.746, 12.465], [1.699, 9.221, 11.987], [6.297, 10.49, 13.079], [7.752, 3.58, 18.091], [2.064, 4.386, 22.42], [9.061, 4.38, 22.426], [0.312, 0.244, 22.128], [0.317, 6.969, 23.521], [3.8, 8.018, 19.816], [5.634, 9.278, 20.217], [7.315, 5.495, 22.141], [7.144, 7.702, 19.888], [7.315, 0.246, 22.135], [5.566, 5.826, 23.952], [0.296, 2.966, 21.937], [3.813, 1.716, 23.521], [0.177, 6.728, 15.081], [2.062, 0.576, 23.938], [5.896, 0.522, 16.366], [5.561, 3.014, 23.905], [3.239, 4.466, 19.203], [2.072, 8.269, 23.884], [3.831, 8.218, 21.932], [0.308, 1.718, 23.52], [2.498, 1.705, 19.609], [3.822, 6.971, 23.52], [1.746, 9.102, 15.164], [9.068, 8.266, 23.898], [8.5, 6.233, 16.666], [2.068, 5.829, 23.944], [2.056, 3.016, 23.887], [5.567, 9.631, 22.416], [8.826, 5.217, 18.55], [9.064, 0.571, 23.946], [3.817, 0.246, 22.126], [5.572, 8.268, 23.896], [4.576, 5.93, 16.143], [2.376, 0.514, 14.81], [5.567, 4.38, 22.428], [1.078, 7.647, 17.622], [5.821, 10.38, 18.342], [9.554, 1.755, 19.806], [4.846, 2.346, 16.43], [5.559, 0.571, 23.943], [8.827, 4.258, 20.33], [8.764, 0.67, 17.407], [7.311, 1.717, 23.528], [5.023, 1.838, 18.523], [9.063, 9.63, 22.418], [3.207, 2.812, 15.188], [9.07, 5.824, 23.95], [3.821, 2.967, 21.939], [7.308, 0.786, 19.421], [3.819, 5.493, 22.136], [0.372, 8.24, 19.717], [4.14, 6.774, 18.053], [5.62, 3.849, 20.212], [3.143, 0.847, 16.659], [9.055, 3.014, 23.903], [7.309, 2.964, 21.942], [2.065, 9.635, 22.412], [9.05, 9.455, 20.276], [0.314, 5.492, 22.135], [2.002, 5.695, 18.062], [2.143, 9.391, 20.235], [9.521, 4.946, 15.445], [2.709, 5.612, 16.168], [5.312, 6.752, 20.349], [0.56, 0.914, 15.87], [2.274, 0.23, 18.465], [9.212, 7.026, 19.562], [0.311, 8.217, 21.935], [7.32, 6.971, 23.527], [7.444, 2.799, 19.809], [7.321, 8.215, 21.937], [3.931, 9.531, 18.386], [0.759, 4.243, 14.601], [9.155, 0.366, 19.104], [1.359, 1.848, 13.59], [6.931, 6.031, 18.742], [5.382, 5.35, 14.451], [7.909, 7.98, 16.534], [9.275, 2.98, 15.912], [6.746, 10.212, 14.806], [8.437, 0.548, 14.754], [2.765, 4.146, 12.7], [7.166, 8.756, 18.118], [5.17, 5.317, 19.035], [9.567, 8.839, 16.215], [2.018, 3.323, 14.041], [6.664, 8.452, 15.344], [3.769, 0.571, 13.333], [1.968, 6.87, 19.805], [0.636, 5.506, 11.877], [9.411, 1.296, 15.908], [5.054, 4.335, 17.174], [6.074, 2.888, 14.983], [3.914, 2.831, 19.851], [0.556, 8.09, 15.956]]}, "structure_after_r2SCAN": {"cell_angstrom": [10.5, 10.5, 29.0], "elements": "O O O O O O Si Si Si O O O Si O Si Si Si Si O O O O O Si O O O Si O O Si O O O Si O O O Si O O Si O O O O O Si Si O Si O O O O O Si O O Si O Si O Si Si Si O O Si O O O O Hf Hf O Hf Hf O O Hf O O O Hf O O O O O O O Hf O Hf O O O O O Hf Hf O O O Hf Hf Hf O Hf O Hf O O O Hf O Hf O O O O O Hf O O O O O Hf O O Hf O Hf O O O Hf O O Hf Hf O O O V O O O Ga O Ga O O O Ga O V O O O O V O O Ga V", "tags": "110011000000110100011000011101011011011011000001000010111000010101010111122221121222212121222121212221222112111121121212212111122212111111112212111111111111111111111111", "positions_angstrom": [[0.508, 10.075, 18.424], [2.997, 5.39, 10.394], [2.245, 6.961, 5.835], [9.739, 0.756, 5.048], [9.662, 1.445, 9.452], [7.534, 10.232, 9.65], [4.377, 3.445, 6.616], [8.325, 4.834, 6.396], [2.793, 5.748, 6.763], [3.972, 4.904, 5.984], [1.731, 2.239, 8.686], [9.006, 8.667, 5.376], [5.029, 10.345, 12.277], [4.393, 8.848, 12.463], [6.05, 4.673, 8.624], [8.596, 0.672, 10.455], [5.438, 9.182, 6.452], [8.047, 7.608, 6.173], [8.058, 1.578, 6.819], [1.247, 1.182, 10.967], [3.521, 7.885, 10.267], [2.16, 9.079, 7.585], [0.265, 2.458, 6.625], [9.608, 6.411, 8.407], [4.755, 3.789, 8.176], [6.96, 3.923, 9.742], [2.715, 6.891, 12.567], [0.682, 10.165, 11.11], [3.973, 8.956, 5.777], [8.826, 4.195, 11.635], [6.451, 1.424, 6.697], [7.753, 1.847, 11.182], [8.166, 4.821, 14.166], [10.213, 9.863, 7.255], [10.075, 4.852, 10.904], [0.361, 3.683, 10.148], [1.187, 9.284, 5.178], [5.453, 6.007, 9.385], [6.657, 4.248, 13.936], [9.506, 5.06, 7.509], [9.501, 6.025, 9.951], [2.313, 5.503, 11.848], [5.422, 9.258, 8.095], [1.712, 4.614, 7.235], [3.032, 2.526, 6.502], [6.487, 8.022, 6.046], [5.645, 2.652, 5.984], [3.888, 6.464, 9.556], [9.346, 2.083, 5.959], [3.34, 6.514, 8.076], [2.411, 8.58, 6.05], [6.914, 4.845, 7.243], [0.382, 4.95, 17.46], [8.411, 7.38, 7.782], [0.642, 9.428, 9.696], [9.585, 10.318, 11.484], [0.6, 2.132, 9.82], [0.404, 7.352, 8.179], [8.251, 6.157, 5.46], [1.647, 2.975, 7.257], [6.047, 0.08, 5.893], [3.068, 8.267, 11.789], [5.942, 1.275, 8.23], [7.456, 3.436, 11.207], [10.173, 9.781, 5.634], [5.954, 10.428, 9.186], [8.738, 3.546, 5.475], [5.121, 0.085, 10.609], [0.667, 8.96, 8.199], [6.42, 3.809, 12.381], [1.774, 9.296, 11.965], [6.477, 10.433, 12.939], [7.958, 3.584, 17.891], [2.281, 4.366, 22.215], [9.278, 4.36, 22.221], [0.529, 0.225, 21.923], [0.534, 6.95, 23.316], [4.005, 8.02, 19.62], [5.856, 9.284, 20.02], [7.532, 5.476, 21.936], [7.369, 7.714, 19.691], [7.532, 0.226, 21.93], [5.783, 5.806, 23.747], [0.513, 2.947, 21.732], [4.03, 1.697, 23.316], [0.39, 6.78, 14.864], [2.279, 0.557, 23.733], [6.154, 0.552, 16.206], [5.778, 2.994, 23.7], [3.439, 4.471, 18.997], [2.289, 8.25, 23.679], [4.048, 8.199, 21.728], [0.525, 1.698, 23.315], [2.741, 1.711, 19.388], [4.039, 6.952, 23.315], [1.994, 9.122, 15.048], [9.284, 8.247, 23.693], [8.756, 6.281, 16.503], [2.285, 5.81, 23.739], [2.272, 2.997, 23.682], [5.784, 9.612, 22.211], [9.034, 5.218, 18.373], [9.28, 0.552, 23.741], [4.033, 0.226, 21.921], [5.789, 8.248, 23.691], [4.784, 6.036, 15.987], [2.599, 0.54, 14.71], [5.784, 4.361, 22.224], [1.248, 7.65, 17.438], [6.036, 10.388, 18.158], [9.779, 1.76, 19.64], [5.121, 2.408, 16.294], [5.775, 0.552, 23.739], [9.028, 4.245, 20.129], [8.998, 0.752, 17.23], [7.528, 1.698, 23.323], [5.313, 1.876, 18.379], [9.28, 9.611, 22.214], [3.472, 2.899, 15.11], [9.287, 5.804, 23.745], [4.038, 2.948, 21.734], [7.539, 0.774, 19.236], [4.036, 5.474, 21.931], [0.575, 8.239, 19.522], [4.332, 6.822, 17.886], [5.831, 3.876, 20.024], [3.417, 0.883, 16.517], [9.271, 2.995, 23.699], [7.526, 2.945, 21.738], [2.282, 9.616, 22.208], [9.256, 9.446, 20.077], [0.53, 5.473, 21.93], [2.202, 5.695, 17.868], [2.345, 9.395, 20.03], [9.746, 4.998, 15.273], [2.921, 5.684, 15.989], [5.535, 6.759, 20.149], [0.809, 0.923, 15.787], [2.477, 0.238, 18.264], [9.425, 7.015, 19.398], [0.528, 8.197, 21.73], [7.536, 6.952, 23.322], [7.633, 2.796, 19.6], [7.538, 8.196, 21.733], [4.141, 9.552, 18.209], [1.015, 4.298, 14.53], [9.373, 0.382, 18.928], [1.594, 1.904, 13.528], [7.15, 6.057, 18.524], [5.595, 5.417, 14.328], [8.131, 8.006, 16.345], [9.531, 3.01, 15.706], [6.983, 10.24, 14.652], [8.674, 0.578, 14.572], [2.94, 4.228, 12.623], [7.395, 8.784, 17.924], [5.394, 5.335, 18.831], [9.778, 8.887, 16.018], [2.267, 3.376, 13.976], [6.863, 8.476, 15.182], [3.994, 0.663, 13.261], [2.169, 6.875, 19.605], [0.688, 5.492, 11.88], [9.651, 1.327, 15.732], [5.274, 4.415, 17.008], [6.351, 2.954, 14.877], [4.136, 2.854, 19.654], [0.761, 8.117, 15.777]]}, "run_times": ["melt and quench of 2 cells with the learned potential PET-MAD, 64 runs (168 atoms): 2,579 to 6,578 s each on 4 vCPUs (AMD EPYC, Intel Xeon).", "r²SCAN relaxation, 128 runs (168 atoms): 126 to 1,663 s each on 16 vCPUs (AMD EPYC, Intel Xeon).", "HSE06 single point, 4 runs (168 atoms): 616 to 1,709 s each on 16 vCPUs (AMD EPYC, Intel Xeon)."]}